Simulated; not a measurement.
{"formula": "Ba6Ge25", "space_group": "P4_132", "property": "the elastic constants, and the bulk, shear and Young's moduli, in a hybrid", "method": {"name": "small strains in a hybrid, starting from the crystal as relaxed in B3LYP", "program": "dft", "run_in": "B3LYP", "in_general": "The crystal is strained slightly along each independent direction, in the hybrid that relaxed it and its own magnetic order. Each cell's atoms are relaxed on a coarse k-mesh, and r²SCAN's change of stress on a fine one corrects for that, except in a magnetic or correlated insulator, or where a strain nearly closes r²SCAN's gap. The moduli are Hill's means at 0 K. The DFT code relaxes the crystal and each strained cell's atoms, and gives the stresses. Our own scripts combine them and fit the constants."}, "structure": {"cell": {"a": 15.062}, "sites": [["Ba", "4a", 0.375, 0.375, 0.375], ["Ba", "8c", 0.0537, 0.0537, 0.0537], ["Ba", "12d", 0.125, 0.1806, 0.4306], ["Ge", "8c", 0.2051, 0.2051, 0.2051], ["Ge", "8c", 0.8267, 0.8267, 0.8267], ["Ge", "12d", 0.125, 0.8244, 0.0744], ["Ge", "24e", -0.0092, 0.2858, 0.0424], ["Ge", "24e", 0.0109, 0.3643, 0.3223], ["Ge", "24e", 0.088, 0.5814, 0.6452]], "relaxed_in": "B3LYP", "starting_structure": "a measured one from the Crystallography Open Database"}, "values": {"bulk_modulus_in_GPa": null, "shear_modulus_in_GPa": null, "Young's_modulus_in_GPa": null}, "notes_on_the_results": {"notes": ["There are no elastic constants in B3LYP. The strained cells are first relaxed in r²SCAN, from B3LYP's structure. There a strain of about 2% moves atoms by up to 0.88 Å, too far for the stresses to be taken as linear in it. So in that functional, and at that lattice, the crystal is very soft along that motion, or unstable. Atoms of the site Ge1 move furthest, one of them roughly along a, under the strain ε₂ = −2%, ε₅ = +3%."]}, "run_times": {"this_calculation": ["r²SCAN relaxation in a fixed cell for the elastic constants, 2 runs (124 atoms, 4×4×4 k-mesh): 95 min (7 steps) and 5.2 h (12 steps) on 32 vCPUs.", "r²SCAN relaxation in a fixed cell for the elastic constants, unconverged (124 atoms, 4×4×4 k-mesh, 30 steps): 13 h on 32 vCPUs (AMD EPYC).", "r²SCAN single point for the elastic constants (124 atoms, 4×4×4 k-mesh): 40 min on 32 vCPUs (AMD EPYC).", "Together these used 648 vCPU-hours."]}}